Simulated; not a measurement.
{"formula": "CsZnBe2F8", "space_group": "R-3", "property": "refractive index and optical absorption", "method": {"name": "r²SCAN by independent particles, moved to HSE06's gap, without excitons, local fields, phonons or spin–orbit coupling", "program": "dft", "known_error": "Our tests don't cover a spectrum that fails its checks."}, "notes": ["Coordinates of k are in the reciprocal axes of the conventional cell.", "The remaining notes are on the crystal's structure and ground state.", "By the formula's charges, its anions' p bands have holes, which r²SCAN tends to spread too far. A real crystal would probably trap those, on single anions or between two, and so have a wider gap.", "r²SCAN can choose the wrong magnetic order, or give one to a crystal that really has none."], "caution": "Some of these results are doubtful; see the notes after them.", "structure": {"cell": {"a": 4.951, "c": 24.377}, "sites": [["Cs", "3a", 0, 0, 0], ["Zn", "3b", 0, 0, 0.5], ["Be", "6c", 0, 0, 0.2324], ["F", "6c", 0, 0, 0.2946], ["F", "18f", 0.0125, 0.3914, 0.8801]], "relaxed_in": "r²SCAN", "starting_structure": "a calculated one from the Alexandria database"}, "values": {"refractive_index_at_589_nm": null, "onset_of_direct_absorption_at_1_per_μm_eV": null}, "ground_state": {"method": "r²SCAN", "program": "dft", "energy_above_hull_meV_per_atom": 60, "magnetic_order": "ferromagnetic", "kind_of_order_is_decided_in_this_method": false}, "notes_on_the_results": {"notes": ["The unshifted direct gap is under 0.15 eV. The dipoles grow as one over that gap, and a shift doesn't shrink them, so the absorption near the edge can be far too high. So none of the figures in these notes is given as a value.", "Optical spectrum by independent particles, in the DFT code with r²SCAN, without excitons, local fields, phonons or spin–orbit coupling. Every transition is moved up by 0.47 eV, which makes the least direct gap 0.57 eV, as in HSE06. That is also its band gap, to within 0.02 eV.", "The transition across r²SCAN's least direct gap, at a point near k = (0.36, −0.14, 0.24), is weak: its Kane energy 2|p|²/m is 0.02 eV, as a mean over polarisations. No transition at that point up to 3.0 eV higher has a mean Kane energy of 1 eV.", "Averaged over polarisations, absorption reaches 1 per μm (10⁴ cm⁻¹) at 0.57 eV, which is 0.01 eV above the band gap of 0.56 eV, and 10 per μm at 0.75 eV. At 589 nm (2.10 eV) it is 19 per μm.", "The polarisations' onsets lie close together: their spread, from where one reaches 1 per μm to where all do, is 0.03 eV.", "Up to 8 eV, the mean ε₂, smoothed by 0.1 eV, has peaks of 19 at 0.8 eV, 1.7 at 1.7 eV and 0.26 at 4.1 eV.", "With the ions held, the mean permittivity is 8.70 in the static limit, for a long-wave index of 2.95 and a birefringence of 2.157. At 589 nm the mean refractive index is 0.94 (0.99 across c and 0.86 along c), with a birefringence of 0.493. That photon's energy lies above the direct gap, so the index there is the real part of a complex one, and can change fast with the wavelength. The mean index doesn't rise from 656 nm to 486, where it is 1.02 and 0.73, so it has no Abbe number.", "Sunlight (AM1.5G) offers 64.6 mA/cm² above the band gap of 0.56 eV, of which a film 500 nm thick on a mirror, with no reflection at its front, absorbs 62.7. With only the radiative loss of a perfect absorber with that gap, the film's efficiency would be 16.8%.", "The shift exceeds the gap that it corrects, so the strength of the absorption near the edge is uncertain. In a magnet one shift for all transitions is crude, and those within an ion's own shell, which colour many such crystals, are missing. Its magnetic order, with its orbitals, has less symmetry than the given structure, and so adds to any difference between polarisations. Domains, or warmth, would average that part out.", "The order of its spins splits polarisations that the given structure makes alike, so the spread of the onsets is unsure, and the birefringence may owe something to that order.", "The remaining notes are on the crystal's structure and ground state.", "The magnetic order is undecided, since the lowest states are too close to rank with confidence.", "A distortion to a lower symmetry strains the crystal by up to 1.8% and shifts atoms by up to 0.07 Å, which is averaged out in the structure that is given."]}, "run_times": {"this_property": ["HSE06 single point with band energies, 3 runs (12 atoms, 60 k-points, spin-polarised): from 26 s (bands at 13 k-points) to 63 s (bands at 15 k-points) on 16 vCPUs, summing to 2.2 min.", "r²SCAN single point with independent-particle optics (12 atoms, 500 k-points, 79 bands, k·p interpolation between the k-points, spin-polarised): 1.7 min on 16 vCPUs (Intel Xeon).", "r²SCAN single point with independent-particle optics (12 atoms, 500 k-points, 1 k-point for the optics, 15 empty bands, spin-polarised): 88 s on 16 vCPUs (Intel Xeon).", "Together these used 86 vCPU-minutes."]}}